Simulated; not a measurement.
{"formula": "Nb5GaGe2", "space_group": "I4/mcm", "property": "orbital make-up of the electronic states", "method": {"name": "r²SCAN, with Löwdin's projections of the states", "program": "our DFT code", "known_error": "In our tests on 61 crystals, our DFT code and VASP agreed within 0.05 eV on a centre and 1 point on a share nine times in ten, but another choice of orbitals often changes a share by 10 to 60% of itself, and typically moves a centre by 0.1 eV, or by 0.3 for an early metal's d and 0.7 for a metal's p."}, "notes": ["Our DFT code projects the states on free atoms' orbitals, made orthogonal by Löwdin's method, and our own script averages over energy, so counts and shares are approximate.", "A shell's centre is the mean energy of the middle 80% of its filled states, over all its element's atoms, and its marks are the means around their 10% and 90% points. Its count includes its share of the bonds, so a formally empty shell has one too.", "Energies are from the Fermi level, and states are counted down to −17 eV. A shell may have gaps between its marks, so its centre is a mean and needn't be a level. Weight in a distant band can pull a mark far out, and the centre too.", "Densities of states are of both spins, and are converged to about 5%, except beside narrow peaks and in dips. Those at the Fermi level are averaged over about 0.1 eV, so beside a steep edge they take in its tail.", "The rest of the states lies in shells that aren't named, such as most elements' outer s, or in no orbital, as between the atoms. Most metals' empty p shells aren't projected on, so their neighbours' counts and shares take in part of that weight."], "structure": {"cell": {"a": 6.708, "c": 12.01}, "sites": [["Nb", "4c", 0, 0, 0], ["Nb", "16l", 0.1638, 0.6638, 0.1518], ["Ga", "4a", 0, 0, 0.25], ["Ge", "8h", 0.366, 0.866, 0]], "relaxed_in": "r²SCAN", "starting_structure": "a calculated one from the Alexandria database"}, "values": {"filled_shells": {"Nb 4d": {"electrons_per_atom": 4.3, "centre_eV": -2.23, "lower_mark_eV": -5.5, "upper_mark_eV": -0.7}, "Ga 4s": {"electrons_per_atom": 1.1, "centre_eV": -7.09, "lower_mark_eV": -7.6, "upper_mark_eV": -4.2}, "Ga 4p": {"electrons_per_atom": 2.4, "centre_eV": -2.58, "lower_mark_eV": -4.7, "upper_mark_eV": -1.2}, "Ge 4s": {"electrons_per_atom": 1.2, "centre_eV": -9.76, "lower_mark_eV": -11.4, "upper_mark_eV": -5.7}, "Ge 4p": {"electrons_per_atom": 2.8, "centre_eV": -3.85, "lower_mark_eV": -6.5, "upper_mark_eV": -1.7}}, "states_at_the_fermi_level_per_eV_per_atom": 0.27, "mean_states_per_eV_per_atom_in_ranges_from_the_fermi_level": {"−1.5 to 0 eV": 0.7, "−0.3 to 0 eV": 0.25, "0 to 0.3 eV": 0.32, "0 to 1.5 eV": 0.57}, "shares_at_the_fermi_level_percent": {"Nb 4d": 86, "Ge 4p": 6, "Ga 4p": 2, "the rest": 5}, "states_at_the_fermi_level_per_eV_per_atom_of_its_element": {"Nb 4d": 0.37, "Ga 4s": 0.007, "Ga 4p": 0.042, "Ge 4s": 0.005, "Ge 4p": 0.067}}, "ground_state": {"method": "r²SCAN", "program": "our DFT code", "energy_above_hull_meV_per_atom": 0, "magnetic_order": "none"}, "notes_on_the_results": {"notes": ["Within 1.5 eV of the Fermi level the density of states, per eV and atom and averaged over about 0.1 eV, is highest (1.23) at −1.35 eV. Within 1.5 eV of the Fermi level it is lowest (0.22) at −0.05 eV."]}, "run_times": {"this_property": ["Our DFT code, r²SCAN single point with density of states (16 atoms, 6×6×6 k-mesh, 11×11×11 k-mesh for the density of states): 53 s on 16 vCPUs (Intel Xeon)."]}}